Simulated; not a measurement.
{"formula": "Mg2HgCdS4", "space_group": "I-42m", "property": "point defect", "of": {"defect": "S vacancy"}, "method": {"name": "r²SCAN supercell at one k-point, searched from several starting structures in PBEsol, corrected for its size, and set against HSE06's band edges", "program": "VASP 6.6.1, with our DFT code for the band edges and the permittivity, and pydefect 0.10.1 for the correction", "known_error": "Seven anion vacancies' levels were 0.6 eV from measured ones on average; formation energies were 0.5 eV off for Schottky and Frenkel pairs, nearly all in halides, and a like calculation of neutral oxygen vacancies was 0.8 eV off."}, "notes": ["Charges from +2 to 0 were calculated, in a supercell of 48 atoms whose images lie 10.8 Å apart. There, at one mean-value k-point, away from Γ, VASP relaxed seven defect structures with PBEsol, and then, with r²SCAN, the best at each charge that the defect held. A relaxation stops, often at its first step in the second functional, once it is predicted to gain under 4 meV more in the first or 8 meV in the second, and that gain is counted. One that runs out of steps may have up to 50 meV left. The size correction (after Kumagai and Oba) uses a static permittivity of 8.8 to 9.6 by axis.", "The remaining notes are on the crystal's structure and ground state.", "The gap in r²SCAN is typically 20 to 30% too narrow, by our tests."], "caution": "Some of these results are doubtful; see the notes after them.", "structure": {"cell": {"a": 5.799, "c": 11.475}, "sites": [["Mg", "4d", 0, 0.5, 0.25], ["Hg", "2a", 0, 0, 0], ["Cd", "2b", 0, 0, 0.5], ["S", "8i", 0.2479, 0.2479, 0.3673]], "relaxed_in": "r²SCAN", "starting_structure": "a calculated one from the Alexandria database"}, "values": {"host_band_gap_eV": 2.58, "stable_charges": [2, 0], "further_charges_may_be_stable": true, "transition_levels": [{"charges": "+2/0", "above_valence_band_eV": 1.23, "below_conduction_band_eV": 1.36}], "formation_energy_with_fermi_level_at_valence_band_top_eV": {"+2": -0.34, "+1": 1.42, "0": 2.12}, "formation_energy_with_fermi_level_in_mid_gap_eV": 2.12, "growth_for_these_energies": {"favours_the_defect": "most", "chemical_potentials_from_elements_at_0_K_eV": {"S": -0.48}, "in_equilibrium_with": ["the phases into which the crystal would decompose, in its place", "elemental Hg", "solid HgS from the Materials Project"]}, "opposite_growth": {"chemical_potentials_from_elements_at_0_K_eV": {"S": 0.0}, "in_equilibrium_with": ["the phases into which the crystal would decompose, in its place", "elemental S"], "adds_to_formation_energy_eV": 0.48}}, "ground_state": {"method": "r²SCAN", "program": "our DFT code", "energy_above_hull_meV_per_atom": 27, "magnetic_order": "none"}, "notes_on_the_results": {"notes": ["Aligned by the mean electrostatic potential, HSE06's valence-band top lies 0.40 eV below r²SCAN's, and its conduction-band bottom 0.16 eV above r²SCAN's, whose gap is 2.02 eV with the supercell's settings. These values leave out spin–orbit coupling, which hardly changes the ground state's gap. Unless it is said below, a deep level stays put while those edges move, so its depth changes by that edge's shift.", "The level (+2/0) takes more than one electron at once (negative U), and there the charge +1 lies 0.53 eV higher.", "At a charge of +2, its 2 nearest Mg (at first 2.45 Å away) move about 0.6 Å outwards, its nearest Cd (at first 2.54 Å away) moves about 0.6 Å outwards, and its nearest Hg (at first 2.57 Å away) moves about 0.65 Å outwards. At a charge of 0, one Hg atom nearby moves 1.1 Å towards the site, and then has 3 S at 2.87 to 2.93 Å, 1 Cd at 2.94 Å and 2 Mg at 3.35 to 3.40 Å.", "These energies put the crystal 27 meV per atom above its competing phases of other formulas, which is within the functional's error, so it is taken as level with them, which narrows the chemical potentials' range or fixes them.", "No run was made at a negative charge, since the search stops where PBEsol shows no level of the defect's own for more electrons, so such a state isn't ruled out.", "With the Fermi level less than 0.17 eV above the valence-band top its energy is below zero, so it would form until it had pushed the Fermi level back.", "Only the nearest neighbours are listed, so longer bonds may be left out. HSE06 often makes so wide a gap too narrow, by a few tenths of an eV or, in the widest, by over 2 eV, so levels may lie further from one edge or both than is given, and one just inside the true gap may be missed. The edges' error also passes into the formation energies of charged states, and of those with a shallow or localised carrier."]}, "run_times": {"this_property": ["Our DFT code, r²SCAN single point (8 atoms, 75 k-points): 7 s on 4 vCPUs (AMD EPYC).", "Our DFT code, HSE06 single point with band energies (8 atoms, 75 k-points, bands at 1 k-point): 42 s on 16 vCPUs (AMD EPYC).", "Our DFT code, r²SCAN single point with band energies (8 atoms, 5×5×5 k-mesh, bands at 4 k-points): 7 s on 4 vCPUs (AMD EPYC).", "Our DFT code, r²SCAN DFPT Γ-point phonons, permittivity and Born charges with their ground state (8 atoms, 75 k-points, further k-points of its own for the field's response): 22 s on 16 vCPUs (AMD EPYC).", "pydefect, finite-size charge corrections, 6 runs: 2 to 3 s each on 4 vCPUs, summing to 15 s.", "Its runs, timed or not, include those on the perfect crystal, and any on an element, but not those behind its hull of competing phases."]}}